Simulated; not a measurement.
{"formula": "Ag2AlF5", "space_group": "Immm", "property": "lattice thermal conductivity", "of": {"temperature_K": 300}, "method": {"name": "the phonons' Boltzmann equation with three-phonon, four-phonon and isotope scattering, and wave-like tunnelling between branches, on forces from r²SCAN", "program": "The DFT code, phono3py 4.13 and FourPhonon 1.3, with our own scripts for the force constants", "known_error": "In our test of r²SCAN near 300 K on 7 crystals with such strongly damped phonons, it was typically a factor of 1.4 from the measured value, and mostly too low."}, "notes": ["The crystal is taken as perfectly ordered, and any mixing of its elements on one kind of site, as in a solid solution, would usually lower the conductivity, and greatly if their masses differ widely.", "The conductivity is a mean over directions, for the perfect lattice as it is at 0 K, whether or not that survives to this temperature.", "The force constants were fitted to the forces in 140 randomly displaced supercells, with Born charges found by perturbation theory with r²SCAN.", "The strongest bonds set the cubic forces' share, which says little of a loosely held atom.", "The carriers' medians are weighted by the heat that each mode carries, and that of the free path needn't be the product of the other two. These medians follow whichever modes still carry the heat, so more scattering can raise them.", "The carriers' speed along a direction is only its part that way, and the figures that name no direction are of the mean.", "Branches are counted from the lowest at each wavevector.", "The phonons' mesh has 1,350 wavevectors, and a listed mode's share of the heat is that of all its equivalent wavevectors together. The modes nearest Γ also stand for the longer waves that the mesh misses, so their shares, and those of the lowest frequencies, depend on the mesh. The four-phonon rates are sampled at random, so the lifetime and share of a mode that is scattered mostly that way can be far off.", "Tunnelling between branches is in the conductivity, and is left out of the shares of the heat and of the medians.", "An element's sites are numbered in the order in which the structure lists them.", "Wavevectors q are in the reciprocal axes of the conventional cell.", "The remaining notes are on the crystal's structure and ground state.", "r²SCAN puts Cu's and Ag's filled d levels too high, so such a compound's gap is typically 1 to 2 eV too narrow, and can close."], "caution": "Some of these results are doubtful; see the notes after them.", "values": {"conductivity_W_per_m_K": 2.3, "conductivity_by_axis_W_per_m_K": {"a": 3.6, "b": 2.0, "c": 1.3}, "isotopically_pure_conductivity_W_per_m_K": 2.3, "conductivity_in_100_nm_grains_W_per_m_K": 2.1, "conductivity_by_axis_within_one_100_nm_grain_W_per_m_K": {"a": 3.4, "b": 1.8, "c": 1.1}, "frequency_below_which_heat_is_carried_in_100_nm_grains_cm-1": {"50%": 83, "90%": 470}, "percent_of_heat_by_the_lowest_three_branches_in_100_nm_grains": 46, "lattice_thermal_diffusivity_mm2_per_s": 0.85, "isochoric_heat_capacity_MJ_per_m3_K": 2.7, "heat_carriers": {"median_free_path_nm": 2.6, "median_speed_km_per_s": 2.3, "median_lifetime_ps": 1.2, "percent_of_heat_capacity_that_carries_half_the_heat": 5.2}, "heat_carriers_along_the_best_direction": {"median_speed_km_per_s": 2.6, "median_lifetime_ps": 0.56, "percent_of_heat_capacity_that_carries_half_the_heat": 3.5}, "heat_carriers_along_the_worst_direction": {"median_speed_km_per_s": 1.4, "median_lifetime_ps": 2.4, "percent_of_heat_capacity_that_carries_half_the_heat": 0.81}, "frequency_below_which_heat_is_carried_cm-1": {"50%": 69, "90%": 437}, "percent_of_heat_by_frequency_cm-1": {"0 to 100": 59, "100 to 200": 11, "200 to 300": 8, "300 to 400": 8, "400 to 500": 8, "500 to 600": 3, "over 600": 2}, "percent_of_heat_by_branch": {"1": 16, "2": 16, "3": 19, "4": 3, "5": 2, "6": 4, "7 to 24": 40}, "modes_that_carry_the_most_heat": [{"branch": 3, "at": "q = (1/15, 0, 1/5)", "equivalent_wavevectors": 4, "frequency_cm-1": 38, "speed_km_per_s": 4.5, "lifetime_ps": 12, "percent_of_heat": 2.5}, {"branch": 3, "at": "q = (1/15, 0, 0)", "equivalent_wavevectors": 2, "frequency_cm-1": 34, "speed_km_per_s": 5.2, "lifetime_ps": 16, "percent_of_heat": 2.3}, {"branch": 3, "at": "q = (0, 1/9, 0)", "equivalent_wavevectors": 2, "frequency_cm-1": 31, "speed_km_per_s": 4.6, "lifetime_ps": 15, "percent_of_heat": 1.9}, {"branch": 3, "at": "q = (1/15, 1/9, 1/5)", "equivalent_wavevectors": 8, "frequency_cm-1": 48, "speed_km_per_s": 4.5, "lifetime_ps": 4.2, "percent_of_heat": 1.5}, {"branch": 3, "at": "q = (0, 1/9, 1/5)", "equivalent_wavevectors": 4, "frequency_cm-1": 36, "speed_km_per_s": 3.9, "lifetime_ps": 9.5, "percent_of_heat": 1.4}, {"branch": 1, "at": "q = (1/15, 0, 0)", "equivalent_wavevectors": 2, "frequency_cm-1": 10, "speed_km_per_s": 1.8, "lifetime_ps": 78, "percent_of_heat": 1.3}, {"branch": 2, "at": "q = (0, 0, 1/5)", "equivalent_wavevectors": 2, "frequency_cm-1": 12, "speed_km_per_s": 1.7, "lifetime_ps": 71, "percent_of_heat": 1.3}, {"branch": 3, "at": "q = (1/15, 1/9, 0)", "equivalent_wavevectors": 4, "frequency_cm-1": 46, "speed_km_per_s": 5.0, "lifetime_ps": 4.6, "percent_of_heat": 1.1}], "heat_capacity_weighted_anharmonic_linewidth_percent_of_frequency": 7.6, "cubic_forces_at_classical_thermal_displacements_percent_of_harmonic": 19, "four_phonon_percent_of_heat_carrying_phonons_scattering": 20, "tunnelling_percent_of_conductivity": 19}, "structure": {"cell": {"a": 3.689, "b": 5.639, "c": 9.931}, "sites": [["Ag", "4i", 0, 0, 0.3527], ["Al", "2a", 0, 0, 0], ["F", "2b", 0, 0.5, 0.5], ["F", "8l", 0, 0.2247, 0.128]], "relaxed_in": "r²SCAN", "starting_structure": "a calculated one from the Alexandria database"}, "ground_state": {"method": "r²SCAN", "program": "dft", "energy_above_hull_meV_per_atom": 0, "magnetic_order": "none"}, "notes_on_the_results": {"notes": ["The conductivity would be 22% higher without four-phonon scattering, and unchanged in the relaxation-time approximation.", "Our own correction for the longest sound waves, which phono3py's mesh samples poorly, gives 7% of the conductivity.", "The grains' walls are taken to scatter every phonon. The conductivity in grains includes 0.43 W/(m K) of tunnelling, which was calculated again with the walls' scattering added to the modes' widths. The values by axis within one grain include tunnelling.", "Tunnelling isn't calculated again for the mean values without four-phonon scattering and with one isotope of each element, but is held at 0.43 W/(m K).", "By the fitted force constants, the lowest optical mode at Γ is 79 cm⁻¹, moving the atoms mostly along a, with 95% of its kinetic energy on Ag; and the lowest mode of the waves that double the cell, at q = (1/2, 1/2, 0), is 33 cm⁻¹, with 71% of its kinetic energy on Ag and 29% on F (17% on F2 and 12% on F1). Under 40 cm⁻¹ the fit can be off by tens of cm⁻¹, and can hide a weak instability. A mode can be low because its atoms are heavy, so these shares needn't show which atom is held most loosely.", "At 300 K its phonons are strongly damped. Heat then also shifts their frequencies, which is left out, and can change the value by a third or more.", "A separate calculation of its harmonic spectrum, by frozen waves, found no imaginary mode at its own wavevectors."]}, "run_times": {"this_property": ["Drawing of randomly displaced supercells: 2 s on 4 vCPUs (AMD EPYC).", "r²SCAN single point, 144 runs: from 6 s (24 atoms, 2×2×2 k-mesh) to 23 s (40 atoms, 12 k-points) on 4 vCPUs (AMD EPYC), summing to 30 min.", "r²SCAN DFPT permittivity and Born charges with their ground state (8 atoms, 135 k-points, further k-points of its own for the field's response): 15 s on 16 vCPUs (AMD EPYC).", "phono3py and FourPhonon, phonon Boltzmann transport with three-phonon scattering and randomly sampled four-phonon processes, after a fit of force constants to given forces (8 atoms, 1,350 three-phonon q-points): 5.4 min on 16 vCPUs (Intel Xeon).", "Together these used 3.5 vCPU-hours."]}}